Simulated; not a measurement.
{"formula": "YRuRhGa2", "space_group": "I-4m2", "property": "Mössbauer parameters", "of": {"nucleus": "99Ru"}, "method": {"name": "r²SCAN", "program": "dft", "known_error": "In our tests its isomer shifts missed 11 measured ones by 0.06 mm/s on average, of a range of 1.9."}, "notes": ["The parameters are for atoms at rest. Velocities are for the γ ray of 89.4 keV. The coupling is eQVzz, for the excited level's tabulated quadrupole moment Q of +231 mb (Stone, IAEA, INDC(NDS)-0833, 2021).", "The isomer shift is against Ru metal, from the density at the nucleus by a straight line that is fitted to the measured shifts of 11 sites. Four of those are complex ions, which we calculated in salts of our own choice. We haven't compared this nucleus's calculated couplings with measured ones."], "values": {"sites": {"Ru": {"isomer_shift_mm_per_s": -0.41, "quadrupole_coupling_mm_per_s": 0.54, "Vzz_1e21_V_per_m2": 6.99, "asymmetry": 0, "Vzz_axis": "along c"}}}, "structure": {"cell": {"a": 4.34, "c": 9.439}, "sites": [["Y", "2a", 0, 0, 0], ["Ru", "2c", 0, 0.5, 0.25], ["Rh", "2d", 0, 0.5, 0.75], ["Ga", "4e", 0, 0, 0.3664]], "relaxed_in": "r²SCAN", "starting_structure": "a calculated one from the Alexandria database"}, "ground_state": {"method": "r²SCAN", "program": "dft", "energy_above_hull_meV_per_atom": 24, "magnetic_order": "none"}, "notes_on_the_results": {"notes": ["By Löwdin's projections, Ru's d orbitals hold 7.55 electrons, and dxy + dx²−y² − (dxz + dyz)/2 − dz² is −0.15, with z along the axis of Vzz. These counts move charge from anions to cations, so they compare only between sites with like neighbours, and to about 0.03 electron. A positive imbalance makes Vzz more positive, but uneven p orbitals, which aren't counted, often outweigh it."]}, "run_times": {"this_property": ["r²SCAN single point with electric field gradients, 2 runs (5 atoms): 25 s (2,025 k-points) and 48 s (4,500 k-points) on 4 vCPUs (AMD EPYC).", "r²SCAN single point (5 atoms, 972 k-points): 21 s on 4 vCPUs (AMD EPYC).", "Together these used 6.3 vCPU-minutes."]}}